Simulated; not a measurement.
{"formula": "Cr(SeO3)2", "space_group": "P2_1/c", "property": "magnetic ground state among collinear orders", "method": {"name": "r²SCAN+U (U = 1 eV on Cr)", "program": "dft", "known_error": "On oxides and halides with a U in our tests, it told rightly whether a magnet has a net moment or is an antiferromagnet in 158 of 184, missed measured ordered moments by 0.3 μB on average, and gave an order to 10 of 11 that really have none. Its competing phases and elements may have used any of our builds. Put on one zero, their energies agreed within 0.13 meV per atom in nine of ten, but about one magnetic run in fifty ended in another state."}, "notes": ["The moments are spins alone, and a site's is that within a sphere whose radius is about 0.4 of its atom's shortest bond.", "A label such as O1 counts that element's sites, in the structure's order."], "caution": "Some of these results are doubtful; see the notes after them.", "structure": {"cell": {"a": 5.13, "b": 6.894, "c": 8.921, "beta": 124.87}, "sites": [["Cr", "2a", 0, 0, 0], ["Se", "4e", 0.3106, 0.1722, 0.8003], ["O", "4e", 0.1909, 0.0906, 0.2414], ["O", "4e", 0.2882, 0.7107, 0.5907], ["O", "4e", 0.2967, 0.1623, 0.9867]], "relaxed_in": "r²SCAN+U (U = 1 eV on Cr)", "starting_structure": "a guess, made by putting other elements into another crystal's structure, and relaxing or resizing it with learned potentials"}, "values": {"magnetic_order": "ferromagnetic", "kind_of_order_is_decided_in_this_method": true, "net_moment_μB_per_formula_unit": 2.0, "magnetisation_T": 0.18, "site_moments_μB": {"Cr": 1.75, "O1": -0.03, "O2": -0.05}, "list_of_orders": [{"order": "parallel spins", "energy_meV_per_magnetic_atom": 0}, {"order": "spins opposed in none of the Cr–Cr pairs at 5.13 Å, 1/4 at 5.64 Å and half at 6.89 Å", "energy_meV_per_magnetic_atom": 3.4}, {"order": "spins opposed in none of the Cr–Cr pairs at 5.13 Å, half at 5.64 Å and none at 6.89 Å", "energy_meV_per_magnetic_atom": 6.6}, {"order": "spins opposed in none of the Cr–Cr pairs at 5.13 Å, half at 5.64 Å and all at 6.89 Å", "energy_meV_per_magnetic_atom": 6.7}, {"order": "spins opposed in all of the Cr–Cr pairs at 5.13 Å, half at 5.64 Å and none at 6.89 Å", "energy_meV_per_magnetic_atom": 9.2}]}, "ground_state": {"method": "r²SCAN+U", "program": "dft", "energy_above_hull_meV_per_atom": 0}, "notes_on_the_results": {"notes": ["By their coarse meshes of k-points, the list's energies can be several meV off.", "This is the lowest state found from 12 collinear starts. The list's distances and energies, per Cr, are from rougher runs with fewer k-points, on the structure relaxed from parallel spins. With the full k-points, and relaxed only where that promised a gain, the best other state of short period (spins opposed in none of the pairs at 5.13 Å, half at 5.64 Å and all at 6.89 Å) lies 6.6 meV per Cr higher. An order that turns over less often, as with two layers up and two down, or unevenly, as with one spin in four, lies closer to parallel spins, at +3.4 meV per Cr with the full k-points, but isn't counted as the best other state. The list leaves out further states, from +10.7 up.", "The electrons with a U may settle in several states, and this is the lowest that a search found in this cell.", "In our tests on oxides of tetravalent or pentavalent Cr, so narrow a gap in r²SCAN with a U was typically a quarter of HSE06's. So it may be several times too narrow, though the only one that we could set against measurement was too wide."]}}